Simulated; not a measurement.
{"fragment": "SiHI", "formula": "SiHI", "face": "C54-TiSi₂(131)", "about": "Part of a network of reactions for the thermal atomic layer deposition of TiSi2 on itself. The slab was cut from the crystal at rev-vdW-DF2's lattice (a = 4.805, b = 8.267, c = 8.541 Å), and is 7.5 Å thick, with its lowest 50% of atoms held and Si and Ti outermost. In rev-vdW-DF2 its surface energy is 10% above that of the lowest face that was tried, (111), at chemical potentials midway between those of the film's equilibria with its two neighbouring solids. In rev-vdW-DF2's tests of this slab with Cl, CO and an adatom, a finer k-mesh than the energies' moved an energy of adsorption by up to 0.01 eV (0.8%), a wider cell (where the site was the same) by 0.008 eV (0.5%), and more held layers by 0.01 eV (0.7%), where the percentages are of those energies' mean size. By rev-vdW-DF2's static energies this ending would take up more Si even at the film's Si-poor limit, so a lone fragment here binds to a face that would probably be partly covered. The film is taken to be this form of the crystal, though it may grow in another, or be amorphous.", "method": "Plane-wave PAW DFT. rev-vdW-DF2 made the structures and vibrations, from starts that learned potentials proposed, and r²SCAN+rVV10, optB88-vdW and RPBE are single points on those structures. optB88-vdW is close kin to rev-vdW-DF2, so their agreement shows little, and RPBE has no dispersion, so it binds large fragments too weakly. A star marks what is adsorbed. Each fragment is alone in its cell on a clean face, where a film that grows is crowded and rough. Energies are electronic, with no zero-point energy unless they say so. The slab is Ti24Si48, with its lowest 36 atoms held, in a cell of 1.11 nm² by 22.5 Å, with a dipole correction. Its k-mesh is 2×2 shifted for structures and 3×3 shifted for energies, which are extrapolated from a Gaussian smearing of 0.2 eV. Each energy had a search for lower electronic states. rev-vdW-DF2's also tested for a magnet, and the other methods have spin only where it found one. Free molecules and solids were relaxed in rev-vdW-DF2 too, in cells and meshes of their own, and each method has one cutoff for them and the slab. Atoms count as bonded within 1.22 times the sum of their covalent radii plus 0.1 Å, and hollows of different stacking aren't told apart. Wavenumbers are with the slab held still, so by the reduced mass the stretch of a bond to one of its atoms is too low, by up to about half where that atom is much the lighter.", "search": "The learned potential PET-MAD relaxed 40 starts, which were made by docking it at random sites. It then tried 16 changes to the lowest. Another learned potential relaxed 96 more starts. DFT relaxed 3 of the proposed structures.", "known_errors": ["Against 9 binding energies of H, O and small molecules on Ru, Rh and Ir, derived from measurements, the mean absolute error was 0.33 eV (29% of the mean size) in rev-vdW-DF2, 0.49 (43%) in r²SCAN+rVV10, 0.33 (29%) in optB88-vdW and 0.29 (25%) in RPBE. In rev-vdW-DF2, all of them were too strong. RPBE's error is mostly that of NH₃ and two alkanes, which it binds too weakly or not at all. In rev-vdW-DF2, 7 differences between them of over 0.2 eV (0.61 on average) were 25% off, and 100% had the right sign. So rev-vdW-DF2 missed our pass mark (0.2 eV and 25%, with differences under 50% off and 85% right in sign). Trends between faces are barely tested. No measured case had a halogen, a precursor or a large ligand, or was on Mo or a compound.", "A random 75 early fragments were searched again, about three times as hard and from another seed. In rev-vdW-DF2 that found a state over 0.1 eV lower (3% of a mean formation energy) in 6 of them, by at most 0.8 eV. The larger ones among them had had about 50 to 65 starts on PET-MAD, where later ones have 112."], "first_starts_that_became_something_else_on_PET-MAD": {"SiH* + I*": 23}, "formation_energy_eV": {"reaction": "SiH4(g) + HI(g) → SiHI* + 2 H2(g)", "rev-vdW-DF2": -2.6, "r²SCAN+rVV10": -2.74, "optB88-vdW": -2.5, "RPBE": -1.81, "range": "0.93 eV, 39% of their mean size (0.24 eV without RPBE)", "signs": "agree"}, "in_rev-vdW-DF2": {"bonded": "Si to 3 Si and 2 Ti; H to 1 Ti; I to 1 Ti", "bonds_to_the_slab_Å": {"Si1–Si(s)": [2.35, 2.37, 2.49], "Si1–Ti(s)": [2.64, 2.82], "H2–Ti(s)": [2.13], "I3–Ti(s)": [2.83]}, "own_bonds_Å": {"Si1–H2": 1.6, "Si1–I3": 2.73}, "bader_charge_e": -0.59, "bader_charges_e": {"Si1": 0.47, "H2": -0.62, "I3": -0.44}, "work_function_eV": {"clean": 4.38, "with_it": 4.55}, "d_band_centre_of_the_bonded_atoms_when_clean_eV": 0.95, "largest_move_of_a_slab_atom_Å": 0.21, "wavenumbers_cm-1": "32 38 105 249 289 292 465 751 1563", "poses_and_their_eV_above_it_on_the_structures_mesh": [["Si to 3 Si and 2 Ti; H to 1 Ti; I to 1 Ti", 0.0], ["Si to 2 Si and 2 Ti; H to 1 Ti; I to 1 Ti", 0.52]], "structure_Å": "Si1 0.00 0.00 0.99; H2 -0.55 -1.24 1.84; I3 1.97 0.56 2.79; Si(s) 1.11 -1.14 -0.75; Si(s) -1.89 0.14 -0.63; Si(s) -0.13 2.13 -0.05; Ti(s) 2.51 0.88 0.03; Ti(s) -1.09 -2.20 0.01"}, "run_times": ["a search for a fragment's poses with the learned potential PET-MAD (75 atoms): 165 s on 16 vCPUs (AMD EPYC).", "relaxations with a learned potential, and not DFT (75 atoms): 9 s on one shared H100.", "rev-vdW-DF2 relaxation of a slab, 4 runs (72 to 75 atoms): 31 to 66 s each on 16 vCPUs (AMD EPYC, Intel Xeon).", "rev-vdW-DF2 single point on a slab, with a search for lower electronic states, 3 runs (72 to 75 atoms): 17 to 302 s each on 16 vCPUs (AMD EPYC, Intel Xeon).", "r²SCAN+rVV10 single point on a slab, with a search for lower electronic states, 2 runs (72 to 75 atoms): 97 to 109 s each on 16 vCPUs (AMD EPYC).", "optB88-vdW single point on a slab, with a search for lower electronic states, 2 runs (72 to 75 atoms): 41 to 64 s each on 16 vCPUs (AMD EPYC, Intel Xeon).", "RPBE single point on a slab, with a search for lower electronic states, 2 runs (72 to 75 atoms): 38 to 54 s each on 16 vCPUs (Intel Xeon).", "rev-vdW-DF2 force constants of an adsorbate by finite differences in the DFT code (75 atoms): 417 s on 16 vCPUs (Intel Xeon)."]}